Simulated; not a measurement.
{"formula": "SrCaPdAu", "space_group": "Amm2", "property": "Bader charges", "method": {"name": "r²SCAN, with Bader's analysis of the density", "program": "our DFT code", "known_error": "In our tests on over 100 crystals, our DFT code's and VASP's mean charges of an element differed by 0.01 e in the median, and by about 0.3 e at most, in perchlorates, where our DFT code's match a calculation with all the electrons."}, "notes": ["A Bader charge is not an oxidation state: in a salt it's usually smaller, and in an alloy it also counts how the atoms share the space.", "Our own script averages the atoms' charges, and gives any maximum of the density on a bond between two like atoms of a non-metal or metalloid to those atoms.", "Electrons between the atoms, as in an electride, count as an atom's unless the density has a maximum there.", "The values leave out spin–orbit coupling."], "structure": {"cell": {"a": 4.541, "b": 4.153, "c": 11.162}, "sites": [["Sr", "2a", 0, 0, 0], ["Ca", "2b", 0.5, 0, 0.2804], ["Pd", "2a", 0, 0, 0.72], ["Au", "2b", 0.5, 0, 0.57]], "relaxed_in": "r²SCAN", "starting_structure": "a calculated one from the Alexandria database"}, "values": {"mean_charges_e": {"Sr": 1.34, "Ca": 1.38, "Pd": -1.34, "Au": -1.38}, "mean_basin_volumes_Å3": {"Sr": 19.9, "Ca": 15.6, "Pd": 34.2, "Au": 35.5}}, "ground_state": {"method": "r²SCAN", "program": "our DFT code", "energy_above_hull_meV_per_atom": 13, "magnetic_order": "none"}, "run_times": {"this_property": ["Our DFT code, r²SCAN single point with Bader charges (4 atoms, 2,112 k-points): 51 s on 4 vCPUs (AMD EPYC)."]}}